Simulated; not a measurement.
{"material": "amorphous La₀.₉Nb₀.₁O₁.₆ on GaN", "family": "amorphous insulators on GaN and silicon carbide", "design": {"channel": "GaN", "host": "La", "guest": "Nb", "share": 0.1, "nitrogen": 0}, "what": "one periodic stack of amorphous La₀.₉Nb₀.₁O₁.₆ and GaN(0001), with two interfaces", "formula": "Ga120La34Nb4H18N120O70", "method": "Quenched from the melt with the learned potential PET-MAD, and partly relaxed in r²SCAN with the channel's inner planes held. The barriers use this stack's line-up, HSE06 edges for the channel, and dielectric-dependent PBE0 edges for the vibrating glass. The channel is two mirrored halves, whose backs are capped with hydrogen and face each other across a gap.", "check_against_measurements": {"summary": "Barriers for holes were compared with 18 photoemission values from three groups, mostly of simple oxides on GaN. A change of insulator within one group's values was 0.63 eV off, against 1.03 eV for predicting no change, but among the metal oxides alone it was hardly better than predicting no change. Barriers for electrons failed the same check (1.6 eV off, no better than no change), and oxynitrides, the interface's own dipole and the other properties are unchecked.", "properties": {"barrier for holes": {"bar": "missed, with an error in a change of 0.63 eV, where 0.5 was allowed and predicting no change gives 1.03", "least_change_taken_as_resolved": "0.65 eV"}}, "failed": {"barrier for electrons": "an error in a change of 1.63 eV, against a bar of 0.50 and 1.60 for predicting no change"}}, "known_limit": "Against 12 measured cases on GaN and SiC, ten of this method's conduction edges were within about 0.8 eV, as often high as low. MgO's was about 3 eV too low, and that of an oxide of Al and Ti 1.5 eV too high. So a change in the barrier for electrons between insulators was no better than predicting none.", "caveats": ["By our own rule, a cell is partly crystallised if its cations' strongest Bragg peak is over half a perfect crystal's. Glassy ones have 0.15 to 0.4 of it, and some lie between.", "The hybrid's gaps of these glasses can miss those of real films by about 2 eV either way. Silica's is 9.9 eV against a measured 8.9 (Afanas'ev and Stesmans, 2000), and MgO's barriers on GaN are 2.3 eV for holes and 0.1 for electrons, against a measured 1.2 and 2.8 (Supardan and colleagues, 2019)."], "against_photoemission": "This very pair wasn't compared. In the check's La₂O₃ on GaN, the barrier for holes is 0.97 eV below one group's measured value. This design may miss by another amount.", "quench_ps": 13.8, "partly_crystallised": false, "strongest_bragg_peak_of_the_cations": 0.437, "barriers_ev": {"electrons": 1.721, "holes": 0.221}, "r2scan_gap_at_one_k_point_ev": 2.007, "largest_force_left_ev_angstrom": 0.374, "structure_from_learned_potential": {"lattice_angstrom": [[9.567, 5.524, 0.0], [-9.567, 5.524, 0.0], [0.0, 0.0, 49.428]], "sites_fractional": [["Ga", 0.0113, 0.5074, 0.5678], ["Ga", 0.1649, 0.8398, 0.5682], ["Ga", 0.9961, 0.0008, 0.56], ["Ga", 0.1669, 0.3285, 0.5705], ["Ga", 0.3394, 0.6641, 0.5664], ["Ga", 0.3341, 0.1647, 0.5589], ["Ga", 0.4982, 0.5019, 0.5666], ["Ga", 0.6855, 0.8429, 0.5678], ["Ga", 0.4976, 0.9903, 0.5687], ["Ga", 0.6548, 0.3228, 0.5681], ["Ga", 0.8257, 0.6591, 0.5684], ["Ga", 0.8346, 0.181, 0.5708], ["N", 0.1744, 0.6773, 0.5548], ["N", 0.3349, 0.9982, 0.554], ["N", 0.1668, 0.1642, 0.5532], ["N", 0.3277, 0.4919, 0.5541], ["N", 0.5101, 0.8322, 0.5548], ["N", 0.4982, 0.3342, 0.5534], ["N", 0.6678, 0.6676, 0.5541], ["N", 0.8382, 0.0166, 0.5539], ["N", 0.6617, 0.1611, 0.5554], ["N", 0.8307, 0.4929, 0.5563], ["N", 0.9933, 0.8302, 0.5548], ["N", 0.0052, 0.3369, 0.5558], ["Ga", 0.1677, 0.6674, 0.5152], ["Ga", 0.334, 0.9973, 0.5141], ["Ga", 0.1665, 0.1687, 0.5131], ["Ga", 0.3321, 0.4985, 0.515], ["Ga", 0.5015, 0.8331, 0.5154], ["Ga", 0.5025, 0.3359, 0.5137], ["Ga", 0.6671, 0.6673, 0.515], ["Ga", 0.8311, 0.0022, 0.5142], ["Ga", 0.6664, 0.1657, 0.5157], ["Ga", 0.8332, 0.4987, 0.5159], ["Ga", 0.999, 0.8307, 0.5144], ["Ga", 0.0005, 0.3333, 0.516], ["N", 0.0, 0.5, 0.5021], ["N", 0.1667, 0.8333, 0.5021], ["N", 0.0, 0.0, 0.5021], ["N", 0.1667, 0.3333, 0.5021], ["N", 0.3333, 0.6667, 0.5021], ["N", 0.3333, 0.1667, 0.5021], ["N", 0.5, 0.5, 0.5021], ["N", 0.6667, 0.8333, 0.5021], ["N", 0.5, 0.0, 0.5021], ["N", 0.6667, 0.3333, 0.5021], ["N", 0.8333, 0.6667, 0.5021], ["N", 0.8333, 0.1667, 0.5021], ["Ga", 0.0, 0.5, 0.4626], ["Ga", 0.1667, 0.8333, 0.4626], ["Ga", 0.0, 0.0, 0.4626], ["Ga", 0.1667, 0.3333, 0.4626], ["Ga", 0.3333, 0.6667, 0.4626], ["Ga", 0.3333, 0.1667, 0.4626], ["Ga", 0.5, 0.5, 0.4626], ["Ga", 0.6667, 0.8333, 0.4626], ["Ga", 0.5, 0.0, 0.4626], ["Ga", 0.6667, 0.3333, 0.4626], ["Ga", 0.8333, 0.6667, 0.4626], ["Ga", 0.8333, 0.1667, 0.4626], ["N", 0.1667, 0.6667, 0.4496], ["N", 0.3333, 1.0, 0.4496], ["N", 0.1667, 0.1667, 0.4496], ["N", 0.3333, 0.5, 0.4496], ["N", 0.5, 0.8333, 0.4496], ["N", 0.5, 0.3333, 0.4496], ["N", 0.6667, 0.6667, 0.4496], ["N", 0.8333, 1.0, 0.4496], ["N", 0.6667, 0.1667, 0.4496], ["N", 0.8333, 0.5, 0.4496], ["N", 0.0, 0.8333, 0.4496], ["N", 1.0, 0.3333, 0.4496], ["Ga", 0.1667, 0.6667, 0.41], ["Ga", 0.3333, 1.0, 0.41], ["Ga", 0.1667, 0.1667, 0.41], ["Ga", 0.3333, 0.5, 0.41], ["Ga", 0.5, 0.8333, 0.41], ["Ga", 0.5, 0.3333, 0.41], ["Ga", 0.6667, 0.6667, 0.41], ["Ga", 0.8333, 1.0, 0.41], ["Ga", 0.6667, 0.1667, 0.41], ["Ga", 0.8333, 0.5, 0.41], ["Ga", 0.0, 0.8333, 0.41], ["Ga", 1.0, 0.3333, 0.41], ["N", 0.0, 0.5, 0.3971], ["N", 0.1667, 0.8333, 0.3971], ["N", 0.0, 0.0, 0.3971], ["N", 0.1667, 0.3333, 0.3971], ["N", 0.3333, 0.6667, 0.3971], ["N", 0.3333, 0.1667, 0.3971], ["N", 0.5, 0.5, 0.3971], ["N", 0.6667, 0.8333, 0.3971], ["N", 0.5, 0.0, 0.3971], ["N", 0.6667, 0.3333, 0.3971], ["N", 0.8333, 0.6667, 0.3971], ["N", 0.8333, 0.1667, 0.3971], ["Ga", 0.0, 0.5, 0.3575], ["Ga", 0.1667, 0.8333, 0.3575], ["Ga", 0.0, 0.0, 0.3575], ["Ga", 0.1667, 0.3333, 0.3575], ["Ga", 0.3333, 0.6667, 0.3575], ["Ga", 0.3333, 0.1667, 0.3575], ["Ga", 0.5, 0.5, 0.3575], ["Ga", 0.6667, 0.8333, 0.3575], ["Ga", 0.5, 0.0, 0.3575], ["Ga", 0.6667, 0.3333, 0.3575], ["Ga", 0.8333, 0.6667, 0.3575], ["Ga", 0.8333, 0.1667, 0.3575], ["N", 0.1667, 0.6667, 0.3445], ["N", 0.3333, 1.0, 0.3445], ["N", 0.1667, 0.1667, 0.3445], ["N", 0.3333, 0.5, 0.3445], ["N", 0.5, 0.8333, 0.3445], ["N", 0.5, 0.3333, 0.3445], ["N", 0.6667, 0.6667, 0.3445], ["N", 0.8333, 1.0, 0.3445], ["N", 0.6667, 0.1667, 0.3445], ["N", 0.8333, 0.5, 0.3445], ["N", 0.0, 0.8333, 0.3445], ["N", 1.0, 0.3333, 0.3445], ["H", 0.3333, 1.0, 0.3239], ["H", 0.1667, 0.1667, 0.3239], ["H", 0.3333, 0.5, 0.3239], ["H", 0.5, 0.8333, 0.3239], ["H", 0.6667, 0.6667, 0.3239], ["H", 0.6667, 0.1667, 0.3239], ["H", 0.8333, 0.5, 0.3239], ["H", 0.0, 0.8333, 0.3239], ["H", 1.0, 0.3333, 0.3239], ["Ga", 0.0035, 0.5051, 0.9959], ["Ga", 0.1671, 0.8332, 0.0018], ["Ga", 0.9997, 0.0008, 0.0007], ["Ga", 0.1667, 0.3289, 0.0013], ["Ga", 0.3315, 0.6643, 0.9999], ["Ga", 0.3312, 0.1682, 0.9997], ["Ga", 0.5004, 0.5011, 0.9978], ["Ga", 0.665, 0.8437, 0.9977], ["Ga", 0.5011, 0.0025, 0.0105], ["Ga", 0.67, 0.329, 0.9982], ["Ga", 0.8303, 0.6691, 0.9974], ["Ga", 0.8373, 0.1685, 0.0089], ["N", 0.1663, 0.6649, 0.0132], ["N", 0.3342, 0.004, 0.014], ["N", 0.1663, 0.1641, 0.0145], ["N", 0.3338, 0.4988, 0.0127], ["N", 0.4978, 0.8329, 0.0139], ["N", 0.5033, 0.3339, 0.0115], ["N", 0.6652, 0.6738, 0.011], ["N", 0.832, 0.9989, 0.014], ["N", 0.67, 0.1677, 0.0155], ["N", 0.8338, 0.5008, 0.0106], ["N", 0.9983, 0.8328, 0.0127], ["N", 0.0017, 0.3389, 0.0127], ["Ga", 0.1664, 0.6656, 0.0524], ["Ga", 0.3302, 0.0006, 0.054], ["Ga", 0.1667, 0.1662, 0.0531], ["Ga", 0.3346, 0.5, 0.0522], ["Ga", 0.4999, 0.8298, 0.0537], ["Ga", 0.5006, 0.3341, 0.0516], ["Ga", 0.6667, 0.667, 0.0513], ["Ga", 0.833, 0.997, 0.0537], ["Ga", 0.6678, 0.1696, 0.0553], ["Ga", 0.8343, 0.501, 0.051], ["Ga", 0.9987, 0.8324, 0.0523], ["Ga", 0.0034, 0.3378, 0.0532], ["N", 0.0, 0.5, 0.0655], ["N", 0.1667, 0.8333, 0.0655], ["N", 0.0, 0.0, 0.0655], ["N", 0.1667, 0.3333, 0.0655], ["N", 0.3333, 0.6667, 0.0655], ["N", 0.3333, 0.1667, 0.0655], ["N", 0.5, 0.5, 0.0655], ["N", 0.6667, 0.8333, 0.0655], ["N", 0.5, 0.0, 0.0655], ["N", 0.6667, 0.3333, 0.0655], ["N", 0.8333, 0.6667, 0.0655], ["N", 0.8333, 0.1667, 0.0655], ["Ga", 0.0, 0.5, 0.1051], ["Ga", 0.1667, 0.8333, 0.1051], ["Ga", 0.0, 0.0, 0.1051], ["Ga", 0.1667, 0.3333, 0.1051], ["Ga", 0.3333, 0.6667, 0.1051], ["Ga", 0.3333, 0.1667, 0.1051], ["Ga", 0.5, 0.5, 0.1051], ["Ga", 0.6667, 0.8333, 0.1051], ["Ga", 0.5, 0.0, 0.1051], ["Ga", 0.6667, 0.3333, 0.1051], ["Ga", 0.8333, 0.6667, 0.1051], ["Ga", 0.8333, 0.1667, 0.1051], ["N", 0.1667, 0.6667, 0.118], ["N", 0.3333, 1.0, 0.118], ["N", 0.1667, 0.1667, 0.118], ["N", 0.3333, 0.5, 0.118], ["N", 0.5, 0.8333, 0.118], ["N", 0.5, 0.3333, 0.118], ["N", 0.6667, 0.6667, 0.118], ["N", 0.8333, 1.0, 0.118], ["N", 0.6667, 0.1667, 0.118], ["N", 0.8333, 0.5, 0.118], ["N", 0.0, 0.8333, 0.118], ["N", 1.0, 0.3333, 0.118], ["Ga", 0.1667, 0.6667, 0.1576], ["Ga", 0.3333, 1.0, 0.1576], ["Ga", 0.1667, 0.1667, 0.1576], ["Ga", 0.3333, 0.5, 0.1576], ["Ga", 0.5, 0.8333, 0.1576], ["Ga", 0.5, 0.3333, 0.1576], ["Ga", 0.6667, 0.6667, 0.1576], ["Ga", 0.8333, 1.0, 0.1576], ["Ga", 0.6667, 0.1667, 0.1576], ["Ga", 0.8333, 0.5, 0.1576], ["Ga", 0.0, 0.8333, 0.1576], ["Ga", 1.0, 0.3333, 0.1576], ["N", 0.0, 0.5, 0.1706], ["N", 0.1667, 0.8333, 0.1706], ["N", 0.0, 0.0, 0.1706], ["N", 0.1667, 0.3333, 0.1706], ["N", 0.3333, 0.6667, 0.1706], ["N", 0.3333, 0.1667, 0.1706], ["N", 0.5, 0.5, 0.1706], ["N", 0.6667, 0.8333, 0.1706], ["N", 0.5, 0.0, 0.1706], ["N", 0.6667, 0.3333, 0.1706], ["N", 0.8333, 0.6667, 0.1706], ["N", 0.8333, 0.1667, 0.1706], ["Ga", 0.0, 0.5, 0.2102], ["Ga", 0.1667, 0.8333, 0.2102], ["Ga", 0.0, 0.0, 0.2102], ["Ga", 0.1667, 0.3333, 0.2102], ["Ga", 0.3333, 0.6667, 0.2102], ["Ga", 0.3333, 0.1667, 0.2102], ["Ga", 0.5, 0.5, 0.2102], ["Ga", 0.6667, 0.8333, 0.2102], ["Ga", 0.5, 0.0, 0.2102], ["Ga", 0.6667, 0.3333, 0.2102], ["Ga", 0.8333, 0.6667, 0.2102], ["Ga", 0.8333, 0.1667, 0.2102], ["N", 0.1667, 0.6667, 0.2231], ["N", 0.3333, 1.0, 0.2231], ["N", 0.1667, 0.1667, 0.2231], ["N", 0.3333, 0.5, 0.2231], ["N", 0.5, 0.8333, 0.2231], ["N", 0.5, 0.3333, 0.2231], ["N", 0.6667, 0.6667, 0.2231], ["N", 0.8333, 1.0, 0.2231], ["N", 0.6667, 0.1667, 0.2231], ["N", 0.8333, 0.5, 0.2231], ["N", 0.0, 0.8333, 0.2231], ["N", 1.0, 0.3333, 0.2231], ["H", 0.3333, 1.0, 0.2438], ["H", 0.1667, 0.1667, 0.2438], ["H", 0.3333, 0.5, 0.2438], ["H", 0.5, 0.8333, 0.2438], ["H", 0.6667, 0.6667, 0.2438], ["H", 0.6667, 0.1667, 0.2438], ["H", 0.8333, 0.5, 0.2438], ["H", 0.0, 0.8333, 0.2438], ["H", 1.0, 0.3333, 0.2438], ["O", 0.0122, 0.0251, 0.6588], ["La", 0.9677, 0.8629, 0.6274], ["La", 0.0311, 0.2595, 0.8722], ["La", 0.2315, 0.4848, 0.935], ["La", 0.5991, 0.1075, 0.6358], ["La", 0.4762, 0.531, 0.7493], ["O", 0.4648, 0.4034, 0.7884], ["La", 0.5202, 0.2279, 0.7096], ["O", 0.8197, 0.23, 0.8894], ["O", 0.0464, 0.7576, 0.7621], ["O", 0.3874, 0.1164, 0.8078], ["La", 0.5572, 0.7066, 0.6267], ["Nb", 0.1415, 0.1403, 0.9404], ["O", 0.1454, 0.4807, 0.8907], ["O", 0.029, 0.7093, 0.657], ["O", 0.7687, 0.8695, 0.6022], ["O", 0.4117, 0.643, 0.7841], ["O", 0.5749, 0.0409, 0.9165], ["O", 0.1551, 0.2632, 0.605], ["O", 0.0214, 0.1789, 0.9174], ["La", 0.2739, 0.2374, 0.8187], ["O", 0.5065, 0.5335, 0.6575], ["O", 0.6108, 0.4231, 0.8418], ["O", 0.2872, 0.0578, 0.7176], ["O", 0.0677, 0.2671, 0.821], ["O", 0.0963, 0.4898, 0.6603], ["O", 0.8156, 0.4299, 0.6742], ["O", 0.6752, 0.8558, 0.8186], ["O", 0.1228, 0.4694, 0.7624], ["O", 0.4633, 0.949, 0.6048], ["La", 0.1241, 0.8196, 0.8222], ["O", 0.4744, 0.1906, 0.6603], ["O", 0.5079, 0.4992, 0.9607], ["La", 0.0286, 0.7121, 0.9368], ["O", 0.66, 0.2625, 0.9637], ["O", 0.7536, 0.0616, 0.659], ["La", 0.6015, 0.135, 0.8727], ["O", 0.3698, 0.5029, 0.8397], ["O", 0.2524, 0.7973, 0.9109], ["O", 0.7286, 0.6785, 0.7598], ["O", 0.6126, 0.2978, 0.605], ["O", 0.1497, 0.6334, 0.8337], ["O", 0.062, 0.5793, 0.7145], ["La", 0.2765, 0.0292, 0.7648], ["La", 0.2537, 0.6909, 0.7482], ["La", 0.8267, 0.4587, 0.6233], ["O", 0.1168, 0.9772, 0.9224], ["O", 0.226, 0.2004, 0.8631], ["La", 0.3998, 0.3223, 0.6336], ["O", 0.1559, 0.3036, 0.965], ["O", 0.0366, 0.5403, 0.6044], ["O", 0.7494, 0.9031, 0.9028], ["O", 0.6872, 0.6939, 0.86], ["O", 0.9884, 0.0256, 0.9645], ["O", 0.5085, 0.1898, 0.7556], ["La", 0.5797, 0.6126, 0.8151], ["O", 0.3582, 0.6803, 0.9631], ["O", 0.8331, 0.684, 0.9602], ["La", 0.5218, 0.3136, 0.937], ["O", 0.9681, 0.1787, 0.708], ["Nb", 0.7188, 0.8764, 0.8655], ["La", 0.7924, 0.1114, 0.9321], ["O", 0.2228, 0.3103, 0.6625], ["La", 0.4947, 0.9192, 0.8142], ["La", 0.7427, 0.0055, 0.7017], ["La", 0.2444, 0.7392, 0.6271], ["La", 0.9115, 0.3095, 0.7408], ["La", 0.1966, 0.4987, 0.8077], ["O", 0.502, 0.5007, 0.6029], ["O", 0.1567, 0.8792, 0.6043], ["La", 0.3369, 0.5373, 0.6831], ["O", 0.3737, 0.3686, 0.715], ["O", 0.0165, 0.7868, 0.8638], ["La", 0.6467, 0.6994, 0.9342], ["O", 0.8829, 0.0247, 0.853], ["O", 0.6717, 0.5197, 0.9048], ["O", 0.8293, 0.2207, 0.6073], ["O", 0.4114, 0.7445, 0.6568], ["O", 0.8374, 0.1205, 0.7645], ["O", 0.0306, 0.5226, 0.959], ["O", 0.33, 0.9158, 0.8505], ["La", 0.8089, 0.573, 0.8656], ["O", 0.8273, 0.6463, 0.6058], ["La", 0.4101, 0.8947, 0.9457], ["La", 0.6083, 0.2897, 0.797], ["Nb", 0.864, 0.6361, 0.7713], ["La", 0.8936, 0.0507, 0.8029], ["La", 0.4393, 0.4229, 0.8798], ["O", 0.4423, 0.6158, 0.9049], ["La", 0.1616, 0.1527, 0.6975], ["O", 0.6589, 0.139, 0.8225], ["O", 0.6884, 0.1584, 0.7119], ["O", 0.8068, 0.4529, 0.7615], ["Nb", 1.0, 0.5589, 0.6795], ["O", 0.1946, 0.8427, 0.9654], ["O", 0.098, 0.0247, 0.7974], ["La", 0.998, 0.2205, 0.6411], ["O", 0.4586, 0.2065, 0.8923], ["O", 0.5567, 0.8912, 0.8627], ["O", 0.6575, 0.8946, 0.9619], ["O", 0.3532, 0.6511, 0.6027], ["La", 0.2299, 0.0077, 0.8827], ["O", 0.3088, 0.8513, 0.7831], ["O", 0.8559, 0.6394, 0.8091], ["La", 0.3059, 0.6972, 0.8747], ["O", 0.4179, 0.6719, 0.7228], ["O", 0.3115, 0.1548, 0.9625], ["O", 0.2968, 0.3014, 0.9198]]}, "structure_after_r2scan": {"lattice_angstrom": [[9.567, 5.524, 0.0], [-9.567, 5.524, 0.0], [0.0, 0.0, 49.428]], "sites_fractional": [["Ga", 0.0104, 0.5061, 0.5686], ["Ga", 0.1644, 0.8388, 0.5689], ["Ga", 0.996, 0.0024, 0.5616], ["Ga", 0.1648, 0.3268, 0.5711], ["Ga", 0.3383, 0.6637, 0.5668], ["Ga", 0.3335, 0.1646, 0.5599], ["Ga", 0.4973, 0.5013, 0.5666], ["Ga", 0.6854, 0.8442, 0.5678], ["Ga", 0.4969, 0.99, 0.5694], ["Ga", 0.652, 0.3205, 0.568], ["Ga", 0.8254, 0.6613, 0.5683], ["Ga", 0.8335, 0.1795, 0.5713], ["N", 0.1729, 0.676, 0.555], ["N", 0.334, 0.9978, 0.5543], ["N", 0.1667, 0.1642, 0.5532], ["N", 0.3261, 0.4914, 0.5542], ["N", 0.509, 0.8318, 0.5549], ["N", 0.4972, 0.3338, 0.5531], ["N", 0.6668, 0.6684, 0.554], ["N", 0.8382, 0.0167, 0.5537], ["N", 0.661, 0.1601, 0.5553], ["N", 0.8298, 0.4931, 0.5565], ["N", 0.9941, 0.8318, 0.5549], ["N", 0.0039, 0.3364, 0.5559], ["Ga", 0.1675, 0.6675, 0.5157], ["Ga", 0.334, 0.9974, 0.5146], ["Ga", 0.1663, 0.1684, 0.5136], ["Ga", 0.3315, 0.4983, 0.5154], ["Ga", 0.5015, 0.8331, 0.5157], ["Ga", 0.502, 0.3356, 0.5139], ["Ga", 0.6669, 0.6674, 0.5151], ["Ga", 0.8317, 0.0025, 0.5145], ["Ga", 0.6663, 0.1652, 0.516], ["Ga", 0.8331, 0.4985, 0.5163], ["Ga", 0.9991, 0.8315, 0.5149], ["Ga", 0.0004, 0.3333, 0.5164], ["N", 0.0, 0.5, 0.5021], ["N", 0.1667, 0.8333, 0.5021], ["N", 0.0, 0.0, 0.5021], ["N", 0.1667, 0.3333, 0.5021], ["N", 0.3333, 0.6667, 0.5021], ["N", 0.3333, 0.1667, 0.5021], ["N", 0.5, 0.5, 0.5021], ["N", 0.6667, 0.8333, 0.5021], ["N", 0.5, 0.0, 0.5021], ["N", 0.6667, 0.3333, 0.5021], ["N", 0.8333, 0.6667, 0.5021], ["N", 0.8333, 0.1667, 0.5021], ["Ga", 0.0, 0.5, 0.4626], ["Ga", 0.1667, 0.8333, 0.4626], ["Ga", 0.0, 0.0, 0.4626], ["Ga", 0.1667, 0.3333, 0.4626], ["Ga", 0.3333, 0.6667, 0.4626], ["Ga", 0.3333, 0.1667, 0.4626], ["Ga", 0.5, 0.5, 0.4626], ["Ga", 0.6667, 0.8333, 0.4626], ["Ga", 0.5, 0.0, 0.4626], ["Ga", 0.6667, 0.3333, 0.4626], ["Ga", 0.8333, 0.6667, 0.4626], ["Ga", 0.8333, 0.1667, 0.4626], ["N", 0.1667, 0.6667, 0.4496], ["N", 0.3333, 1.0, 0.4496], ["N", 0.1667, 0.1667, 0.4496], ["N", 0.3333, 0.5, 0.4496], ["N", 0.5, 0.8333, 0.4496], ["N", 0.5, 0.3333, 0.4496], ["N", 0.6667, 0.6667, 0.4496], ["N", 0.8333, 1.0, 0.4496], ["N", 0.6667, 0.1667, 0.4496], ["N", 0.8333, 0.5, 0.4496], ["N", 0.0, 0.8333, 0.4496], ["N", 1.0, 0.3333, 0.4496], ["Ga", 0.1667, 0.6667, 0.41], ["Ga", 0.3333, 1.0, 0.41], ["Ga", 0.1667, 0.1667, 0.41], ["Ga", 0.3333, 0.5, 0.41], ["Ga", 0.5, 0.8333, 0.41], ["Ga", 0.5, 0.3333, 0.41], ["Ga", 0.6667, 0.6667, 0.41], ["Ga", 0.8333, 1.0, 0.41], ["Ga", 0.6667, 0.1667, 0.41], ["Ga", 0.8333, 0.5, 0.41], ["Ga", 0.0, 0.8333, 0.41], ["Ga", 1.0, 0.3333, 0.41], ["N", 0.0, 0.5, 0.3971], ["N", 0.1667, 0.8333, 0.3971], ["N", 0.0, 0.0, 0.3971], ["N", 0.1667, 0.3333, 0.3971], ["N", 0.3333, 0.6667, 0.3971], ["N", 0.3333, 0.1667, 0.3971], ["N", 0.5, 0.5, 0.3971], ["N", 0.6667, 0.8333, 0.3971], ["N", 0.5, 0.0, 0.3971], ["N", 0.6667, 0.3333, 0.3971], ["N", 0.8333, 0.6667, 0.3971], ["N", 0.8333, 0.1667, 0.3971], ["Ga", 0.0, 0.5, 0.3575], ["Ga", 0.1667, 0.8333, 0.3575], ["Ga", 0.0, 0.0, 0.3575], ["Ga", 0.1667, 0.3333, 0.3575], ["Ga", 0.3333, 0.6667, 0.3575], ["Ga", 0.3333, 0.1667, 0.3575], ["Ga", 0.5, 0.5, 0.3575], ["Ga", 0.6667, 0.8333, 0.3575], ["Ga", 0.5, 0.0, 0.3575], ["Ga", 0.6667, 0.3333, 0.3575], ["Ga", 0.8333, 0.6667, 0.3575], ["Ga", 0.8333, 0.1667, 0.3575], ["N", 0.1667, 0.6667, 0.3445], ["N", 0.3333, 1.0, 0.3445], ["N", 0.1667, 0.1667, 0.3445], ["N", 0.3333, 0.5, 0.3445], ["N", 0.5, 0.8333, 0.3445], ["N", 0.5, 0.3333, 0.3445], ["N", 0.6667, 0.6667, 0.3445], ["N", 0.8333, 1.0, 0.3445], ["N", 0.6667, 0.1667, 0.3445], ["N", 0.8333, 0.5, 0.3445], ["N", 0.0, 0.8333, 0.3445], ["N", 1.0, 0.3333, 0.3445], ["H", 0.3333, 1.0, 0.3239], ["H", 0.1667, 0.1667, 0.3239], ["H", 0.3333, 0.5, 0.3239], ["H", 0.5, 0.8333, 0.3239], ["H", 0.6667, 0.6667, 0.3239], ["H", 0.6667, 0.1667, 0.3239], ["H", 0.8333, 0.5, 0.3239], ["H", 0.0, 0.8333, 0.3239], ["H", 1.0, 0.3333, 0.3239], ["Ga", 0.0002, 0.5044, 0.9957], ["Ga", 0.1651, 0.8317, 0.001], ["Ga", 0.9966, 0.0006, 0.0004], ["Ga", 0.1675, 0.3299, 0.0007], ["Ga", 0.33, 0.6582, 1.0], ["Ga", 0.3287, 0.1669, 0.9996], ["Ga", 0.4996, 0.4962, 0.9979], ["Ga", 0.6623, 0.8406, 0.9975], ["Ga", 0.5015, 0.0031, 0.0091], ["Ga", 0.6674, 0.3273, 0.9978], ["Ga", 0.8283, 0.6691, 0.9971], ["Ga", 0.8363, 0.1664, 0.0072], ["N", 0.1653, 0.6634, 0.013], ["N", 0.3331, 0.0022, 0.0137], ["N", 0.1641, 0.1638, 0.0144], ["N", 0.3346, 0.496, 0.0133], ["N", 0.4951, 0.8317, 0.0136], ["N", 0.5014, 0.33, 0.0122], ["N", 0.663, 0.6718, 0.0112], ["N", 0.8281, 0.9964, 0.0143], ["N", 0.6702, 0.1671, 0.0155], ["N", 0.8313, 0.5003, 0.0106], ["N", 0.9975, 0.8333, 0.0125], ["N", 0.0006, 0.3376, 0.0123], ["Ga", 0.1662, 0.6654, 0.0519], ["Ga", 0.3306, 0.0006, 0.0534], ["Ga", 0.1665, 0.1664, 0.0528], ["Ga", 0.3346, 0.4994, 0.0522], ["Ga", 0.4996, 0.8302, 0.0531], ["Ga", 0.5003, 0.3335, 0.0515], ["Ga", 0.6662, 0.6669, 0.051], ["Ga", 0.8325, 0.9973, 0.0534], ["Ga", 0.6679, 0.1693, 0.0547], ["Ga", 0.8337, 0.5009, 0.0507], ["Ga", 0.9985, 0.8326, 0.0519], ["Ga", 0.0027, 0.3372, 0.0525], ["N", 0.0, 0.5, 0.0655], ["N", 0.1667, 0.8333, 0.0655], ["N", 0.0, 0.0, 0.0655], ["N", 0.1667, 0.3333, 0.0655], ["N", 0.3333, 0.6667, 0.0655], ["N", 0.3333, 0.1667, 0.0655], ["N", 0.5, 0.5, 0.0655], ["N", 0.6667, 0.8333, 0.0655], ["N", 0.5, 0.0, 0.0655], ["N", 0.6667, 0.3333, 0.0655], ["N", 0.8333, 0.6667, 0.0655], ["N", 0.8333, 0.1667, 0.0655], ["Ga", 0.0, 0.5, 0.1051], ["Ga", 0.1667, 0.8333, 0.1051], ["Ga", 0.0, 0.0, 0.1051], ["Ga", 0.1667, 0.3333, 0.1051], ["Ga", 0.3333, 0.6667, 0.1051], ["Ga", 0.3333, 0.1667, 0.1051], ["Ga", 0.5, 0.5, 0.1051], ["Ga", 0.6667, 0.8333, 0.1051], ["Ga", 0.5, 0.0, 0.1051], ["Ga", 0.6667, 0.3333, 0.1051], ["Ga", 0.8333, 0.6667, 0.1051], ["Ga", 0.8333, 0.1667, 0.1051], ["N", 0.1667, 0.6667, 0.118], ["N", 0.3333, 1.0, 0.118], ["N", 0.1667, 0.1667, 0.118], ["N", 0.3333, 0.5, 0.118], ["N", 0.5, 0.8333, 0.118], ["N", 0.5, 0.3333, 0.118], ["N", 0.6667, 0.6667, 0.118], ["N", 0.8333, 1.0, 0.118], ["N", 0.6667, 0.1667, 0.118], ["N", 0.8333, 0.5, 0.118], ["N", 0.0, 0.8333, 0.118], ["N", 1.0, 0.3333, 0.118], ["Ga", 0.1667, 0.6667, 0.1576], ["Ga", 0.3333, 1.0, 0.1576], ["Ga", 0.1667, 0.1667, 0.1576], ["Ga", 0.3333, 0.5, 0.1576], ["Ga", 0.5, 0.8333, 0.1576], ["Ga", 0.5, 0.3333, 0.1576], ["Ga", 0.6667, 0.6667, 0.1576], ["Ga", 0.8333, 1.0, 0.1576], ["Ga", 0.6667, 0.1667, 0.1576], ["Ga", 0.8333, 0.5, 0.1576], ["Ga", 0.0, 0.8333, 0.1576], ["Ga", 1.0, 0.3333, 0.1576], ["N", 0.0, 0.5, 0.1706], ["N", 0.1667, 0.8333, 0.1706], ["N", 0.0, 0.0, 0.1706], ["N", 0.1667, 0.3333, 0.1706], ["N", 0.3333, 0.6667, 0.1706], ["N", 0.3333, 0.1667, 0.1706], ["N", 0.5, 0.5, 0.1706], ["N", 0.6667, 0.8333, 0.1706], ["N", 0.5, 0.0, 0.1706], ["N", 0.6667, 0.3333, 0.1706], ["N", 0.8333, 0.6667, 0.1706], ["N", 0.8333, 0.1667, 0.1706], ["Ga", 0.0, 0.5, 0.2102], ["Ga", 0.1667, 0.8333, 0.2102], ["Ga", 0.0, 0.0, 0.2102], ["Ga", 0.1667, 0.3333, 0.2102], ["Ga", 0.3333, 0.6667, 0.2102], ["Ga", 0.3333, 0.1667, 0.2102], ["Ga", 0.5, 0.5, 0.2102], ["Ga", 0.6667, 0.8333, 0.2102], ["Ga", 0.5, 0.0, 0.2102], ["Ga", 0.6667, 0.3333, 0.2102], ["Ga", 0.8333, 0.6667, 0.2102], ["Ga", 0.8333, 0.1667, 0.2102], ["N", 0.1667, 0.6667, 0.2231], ["N", 0.3333, 1.0, 0.2231], ["N", 0.1667, 0.1667, 0.2231], ["N", 0.3333, 0.5, 0.2231], ["N", 0.5, 0.8333, 0.2231], ["N", 0.5, 0.3333, 0.2231], ["N", 0.6667, 0.6667, 0.2231], ["N", 0.8333, 1.0, 0.2231], ["N", 0.6667, 0.1667, 0.2231], ["N", 0.8333, 0.5, 0.2231], ["N", 0.0, 0.8333, 0.2231], ["N", 1.0, 0.3333, 0.2231], ["H", 0.3333, 1.0, 0.2438], ["H", 0.1667, 0.1667, 0.2438], ["H", 0.3333, 0.5, 0.2438], ["H", 0.5, 0.8333, 0.2438], ["H", 0.6667, 0.6667, 0.2438], ["H", 0.6667, 0.1667, 0.2438], ["H", 0.8333, 0.5, 0.2438], ["H", 0.0, 0.8333, 0.2438], ["H", 1.0, 0.3333, 0.2438], ["O", 0.0104, 0.0265, 0.6586], ["La", 0.9681, 0.862, 0.6285], ["La", 0.0045, 0.2476, 0.8699], ["La", 0.1951, 0.4859, 0.9319], ["La", 0.6015, 0.1048, 0.6369], ["La", 0.4451, 0.4927, 0.7502], ["O", 0.3911, 0.3899, 0.792], ["La", 0.496, 0.2134, 0.7099], ["O", 0.7908, 0.2062, 0.887], ["O", 0.0401, 0.7353, 0.7679], ["O", 0.343, 0.0778, 0.8093], ["La", 0.5608, 0.7076, 0.6263], ["Nb", 0.1348, 0.1498, 0.9412], ["O", 0.1261, 0.4713, 0.8849], ["O", 0.9985, 0.6851, 0.6577], ["O", 0.7691, 0.874, 0.602], ["O", 0.4106, 0.6587, 0.7848], ["O", 0.5447, 0.0316, 0.9165], ["O", 0.1451, 0.2532, 0.6049], ["O", 0.0152, 0.1936, 0.9186], ["La", 0.2331, 0.2077, 0.8177], ["O", 0.5201, 0.5332, 0.6569], ["O", 0.5933, 0.4071, 0.8385], ["O", 0.2635, 0.0395, 0.7168], ["O", 0.0379, 0.2571, 0.819], ["O", 0.1317, 0.5203, 0.6627], ["O", 0.8329, 0.3849, 0.6672], ["O", 0.6661, 0.8421, 0.8186], ["O", 0.1458, 0.4523, 0.7597], ["O", 0.4632, 0.9482, 0.6052], ["La", 0.1137, 0.8263, 0.827], ["O", 0.4735, 0.1906, 0.6606], ["O", 0.5195, 0.4842, 0.9617], ["La", 0.017, 0.716, 0.9348], ["O", 0.654, 0.2528, 0.9642], ["O", 0.7498, 0.0566, 0.6602], ["La", 0.5668, 0.1074, 0.8694], ["O", 0.3658, 0.5271, 0.8417], ["O", 0.2294, 0.7326, 0.9163], ["O", 0.7002, 0.6105, 0.7677], ["O", 0.6043, 0.2927, 0.6044], ["O", 0.2066, 0.6842, 0.8255], ["O", 0.0257, 0.5565, 0.7158], ["La", 0.2433, 0.0093, 0.7635], ["La", 0.2535, 0.6832, 0.746], ["La", 0.8173, 0.4614, 0.6222], ["O", 0.1023, 0.9761, 0.9252], ["O", 0.2051, 0.2073, 0.863], ["La", 0.3989, 0.3183, 0.6334], ["O", 0.1691, 0.3199, 0.9645], ["O", 0.032, 0.5363, 0.6051], ["O", 0.7329, 0.8891, 0.9015], ["O", 0.6743, 0.6786, 0.8601], ["O", 0.9779, 0.0433, 0.9658], ["O", 0.4661, 0.2223, 0.7566], ["La", 0.5695, 0.5997, 0.8147], ["O", 0.3549, 0.6571, 0.9636], ["O", 0.8323, 0.6924, 0.9605], ["La", 0.5141, 0.2962, 0.9354], ["O", 0.9726, 0.209, 0.7027], ["Nb", 0.7073, 0.863, 0.8634], ["La", 0.7702, 0.0904, 0.9292], ["O", 0.2238, 0.3097, 0.6617], ["La", 0.4634, 0.8764, 0.8097], ["La", 0.7453, 0.0208, 0.7054], ["La", 0.2444, 0.7334, 0.6287], ["La", 0.9198, 0.3126, 0.7416], ["La", 0.2018, 0.4924, 0.8066], ["O", 0.4994, 0.4984, 0.6026], ["O", 0.155, 0.8737, 0.605], ["La", 0.3491, 0.5362, 0.6822], ["O", 0.3657, 0.3548, 0.7127], ["O", 0.0053, 0.758, 0.869], ["La", 0.6231, 0.6807, 0.9339], ["O", 0.8781, 0.0061, 0.8519], ["O", 0.6541, 0.5094, 0.9058], ["O", 0.8245, 0.2165, 0.6075], ["O", 0.4232, 0.7514, 0.6561], ["O", 0.8421, 0.0903, 0.7552], ["O", 0.0184, 0.5207, 0.9589], ["O", 0.3148, 0.9234, 0.8593], ["La", 0.7906, 0.5525, 0.8663], ["O", 0.8226, 0.653, 0.6053], ["La", 0.3958, 0.8696, 0.9459], ["La", 0.5747, 0.261, 0.798], ["Nb", 0.8609, 0.6055, 0.7787], ["La", 0.8657, 0.0404, 0.8], ["La", 0.4211, 0.4214, 0.8789], ["O", 0.4205, 0.6028, 0.906], ["La", 0.1508, 0.1518, 0.6969], ["O", 0.6329, 0.1082, 0.817], ["O", 0.6813, 0.1698, 0.7163], ["O", 0.8208, 0.4225, 0.7739], ["Nb", 0.9936, 0.5405, 0.6789], ["O", 0.1872, 0.8397, 0.9649], ["O", 0.059, 0.0009, 0.7973], ["La", 0.9885, 0.2229, 0.6435], ["O", 0.4487, 0.2071, 0.8895], ["O", 0.5433, 0.8767, 0.8614], ["O", 0.6477, 0.8871, 0.9619], ["O", 0.3507, 0.6493, 0.6029], ["La", 0.2159, 0.0291, 0.885], ["O", 0.3451, 0.8795, 0.7711], ["O", 0.8649, 0.634, 0.8158], ["La", 0.2986, 0.6941, 0.8731], ["O", 0.4146, 0.6524, 0.7234], ["O", 0.3028, 0.1553, 0.963], ["O", 0.2874, 0.2823, 0.9181]]}, "definitions": "The barrier for holes is the channel's valence edge less the insulator's, and that for electrons is the insulator's conduction edge less the channel's. By our own rule, the glass's valence edge passes over one filled level for every 20 anions, which in oxides usually puts it 0.2 to 0.7 eV under the highest, and with nitrogen can put it further. Its conduction edge passes over up to as many empty levels that are spread over fewer than ten atoms.", "run_times": ["r²SCAN and HSE06 on the channel's crystal (4 atoms): 11 s on 16 vCPUs (Intel Xeon).", "melt, quench and vibrations of the glass with PET-MAD, 6 runs (94 atoms): 1,575 to 2,378 s each on 4 vCPUs (AMD EPYC).", "r²SCAN relaxation of the glass in the DFT code, 6 runs (94 atoms): 323 to 930 s each on 16 vCPUs (Intel Xeon).", "levels of the glass in the DFT code, once with HSE06 and twice with dielectric-dependent PBE0, 6 runs (94 atoms): 277 to 584 s each on 16 vCPUs (AMD EPYC, Intel Xeon).", "melt and quench of the insulator on the channel with PET-MAD, 10 runs (276 atoms): 1,076 to 1,831 s each on 16 vCPUs (AMD EPYC).", "r²SCAN relaxation of the stack in the DFT code, 10 runs (366 atoms): 473 to 1,380 s each on 16 vCPUs (AMD EPYC, Intel Xeon)."]}